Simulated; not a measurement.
{"what": "the N 1s, Si 2p, In 3d and O 1s XPS lines at a defect", "defect": "a vacancy of O", "passivant": "N", "place": "1.8 Å into the amorphous SiO₂ from interface 2, amorphous InGaZnO₄ over amorphous SiO₂", "stack": "amorphous SiO₂ on amorphous InGaZnO₄ (model 2)", "series": ["XPS lines: the passivants of one O vacancy (at O100, a vacancy of O) in a stack of amorphous SiO₂ on amorphous InGaZnO₄ (model 2), by the passivant"], "model": "The clean cell has 245 atoms and is 11.0 × 11.0 Å in the plane. It repeats 14 Å of amorphous InGaZnO₄ and 13 Å of amorphous SiO₂, with no vacuum. The periodic stack has 14 Å of amorphous InGaZnO₄ and 13 Å of amorphous SiO₂, with two abrupt interfaces and no hydrogen. Both glasses were melted and quenched together, with walls to keep their cations from mixing, on the learned potential NEP89, and then annealed on the learned potential PET-MAD, while a restraint kept the layers from polarising along the normal. This one was chosen from 8 that r²SCAN relaxed, by their energies, gaps, built-in fields and odd coordinations. r²SCAN aged it by keeping whichever of 280 local disturbances lowered it, and relaxed its atoms and its period at a fixed area. It is one model of many possible local structures.", "method": "XPS binding energies by ΔSCF in VASP 6.6.1, with plane waves to 420 eV and PAW potentials, in the screened hybrid HSE06, the meta-GGA r²SCAN and the GGA PBEsol, each self-consistent. A binding energy is the total energy with one core electron taken from one atom, less the ground state's, with the atoms held. The valence electrons relax about the hole. The hole is spherical and has no spin, and the other core electrons are frozen, so there are no multiplets, spin–orbit splittings, satellites or widths. The structures were relaxed beforehand in our DFT code's HSE06. The runs have the one k-point (¼, ¼, ¼). The electron leaves the cell, and the hole's periodic images are removed by this study's own solution of Komsa and Pasquarello's model, with the layers' calculated optical permittivities. That leaves a lone hole at its nearest interface, with the thick layer on each side going on for ever, and with any layer of under 8.5 Å between them as it is. No layer has free carriers. The defect has the lowest form that a search found near its site, from starts that were built by rule or proposed by learned potentials. It's named as it was built, and its bonds show what it became. Only a few of the added and near atoms have a hole. Most near ones were picked for a bond to an added atom or for the largest change of their potential in our DFT code, so they aren't typical. Each charge has the spin that a search for lower electronic states found in our DFT code, and keeps it with the hole. Of the charges that stayed at the defect, those given are up to three that HSE06 has lowest as the Fermi level crosses the upper half of the gap of amorphous InGaZnO₄, with the one at its top, and the neutral one of a bare O vacancy. None under −4 was tried, and those over +4 only for some impurities and added protons. The defect's own images are removed by that model too, with static permittivities, and its cell is lined up with the clean stack at the far atoms. The PAW files are Ga_d, In_d, N, O, Si_GW and Zn. VASP's warning from BRMIX comes once, as a charged cell's run starts from neutral atoms' densities, and is harmless there. Where mixing didn't settle, a run went on by direct minimisation, and any error from FEXCP is that first try's.", "known_errors": "Against measurements, this study's HSE06 values (r²SCAN's at metals) were off on average by 0.32 eV (28.4%) in 55 shifts of atoms at interfaces or defects (with the right sign in 50 of the 51 of 0.3 eV or more), 0.33 eV (12.1%) in 16 shifts between layers (with the right sign in 16 of the 16 of 0.3 eV or more) and 0.42 eV (42% of a typical shift of 1 eV) in 38 lines counted from another element's or from a metal's Fermi level. Our marks are 25% with nine right signs in ten for each of the first two groups, and 0.5 eV for the third. By those, the first misses. Without GeO₂'s values, whose miss led us to change Ge's PAW file, the first group was 0.29 eV (26.6%) off, and the first misses. 49 more measured values have no calculated one. A measured peak's assignment to a bonding is itself often inferred, and some were measured on another shell, as Ga's and Ge's 3d. Of the shifts in the first two groups, Si's 36 were 0.20 eV (10.8%) off; In's 2 were 0.20 eV (41%) off, too small; O's 12 were 0.50 eV (32.1%) off. As a test of the frozen core, HSE06's shifts between gas molecules were set against all-electron ΔSCF in PySCF: N 1s was, on average over 5 shifts, 0.07 eV (2%) off; Si 2p was, on average over 5 shifts, 0.26 eV (12%) too large; In 3d was, in one shift, within 0.01 eV (1%); O 1s was, on average over 15 shifts, 0.02 eV (1%) off. In r²SCAN, a cell of twice the area moved six shifts in three clean stacks by up to 0.04 eV (4% of a shift of 1 eV), and a 4 × 4 mesh of k-points by up to 0.01. A shift between two layers includes this model's interface dipole. Its error can only be judged from the band offsets, which have the functional's own error too. In our DFT code's HSE06 its barrier for holes from amorphous InGaZnO₄ into amorphous SiO₂, as a mean over its interfaces, is 0.48 eV (30%) under one laboratory's measurement. Over this study's defects the size checks average 0.02, 0.03 and 0.07 eV at charges 0, ±1 and ±2 (about 9, 3 and 6% of the initial-state changes), though far-reaching forms have none. At ±3 and ±4, where few have one, the correction for the defect's images averages 0.4 eV (25%). No higher charge has one, so those are the least sure. ", "notes": ["An unpaired electron splits the lines of the atoms that it lies on, and the values are of the mean.", "A hole and its periodic images can pull an empty level under the filled ones, and the lowest state then has electrons in that level, which sudden photoemission need not put there. Where that happened or was likely, or the run didn't settle, the value is instead that of the state which direct minimisation reaches from the ground state's orbitals, with no empty bands, of which VASP warns. That is so in r²SCAN and PBEsol for N246 in charge +1, and in PBEsol for O198 in charge +1.", "No value is given where it wasn't run, as r²SCAN's hole had drawn electrons into an empty level. That is so in HSE06 for N246 in charge 0.", "No value is given where the hole pulls an empty level under the filled ones, and draws electrons into it, which sudden photoemission need not do. That is so in r²SCAN and PBEsol for N246 in charge 0 and Si162 in charge 0, and in PBEsol for In31 in charge 0."], "conventions": "A shift is positive where the binding energy is higher, and counts from a layer's mean line in the clean stack: Si 2p from that of the amorphous SiO₂ and In 3d and O 1s from that of the amorphous InGaZnO₄. A mean line is that of the layer's regular inner atoms, with their mean initial state and the mean screening of up to three of them. A shift's initial-state part is that of the core's Kohn–Sham level in the ground state, and its final-state part is the rest, which comes from how the hole is screened. Each binding energy is calculated as a difference from the same line in a gas, and put on an absolute scale by the measured N 1s at 405.56 eV in NH₃ (as given in Huang, J. Chem. Theory Comput., 20, 7990, 2024), Si 2p at 107.3 eV in SiH₄ (as given in Ozaki, arXiv:1607.05544, 2016) and O 1s at 539.9 eV in H₂O (as given in Huang, J. Chem. Theory Comput., 20, 7990, 2024). A shift uses no measured value. The valence edge of amorphous InGaZnO₄ is its bulk's, at the layer's middle in the clean stack, in each functional's own bands, and a crystal's includes spin–orbit coupling. Its distance from this cell's last filled level is our DFT code's, with r²SCAN's for PBEsol. A measurement from the Fermi level is higher by that level's height over the edge. An IAO charge is an atom's charge in our DFT code's intrinsic atomic orbitals, in HSE06, without the hole. Atoms keep their numbers in the clean stack. A depth counts from the plane that divides two layers, which an interface's own atoms can lie on either side of. Interface 1 is amorphous InGaZnO₄ under amorphous SiO₂. Interface 2 is amorphous InGaZnO₄ over amorphous SiO₂. Added atoms follow the last. A change is an atom's binding energy with the defect, less its own in the clean stack. Places in Å count from the defect's centre, with z across the layers. In the model of the images the defect is three Gaussian charges of either sign, at that centre and 4 Å above and below it, which add up to its own and are fitted to the far atoms' levels.", "mean_lines_of_the_clean_stack": [{"line": "In 3d", "layer": "amorphous InGaZnO₄", "inner_atoms": 8, "of_which_a_hole_counts_in_the_mean": 3, "shift_eV": "the zero", "In 3d binding energy from the valence edge of amorphous InGaZnO₄, less that of gaseous InCl₃ from the vacuum, eV": {"HSE06": -10.94, "r²SCAN": -10.19, "PBEsol": -9.98}, "standard_deviation_of_their_initial_state_shifts_in_PBEsol_eV": 0.25, "slope_of_the_layer's_initial_state_shifts_along_z_in_PBEsol_eV_per_nm": -0.07, "part of the line that is screening by the other layers, in the continuum model, eV": 0.05}, {"line": "O 1s", "layer": "amorphous InGaZnO₄", "inner_atoms": 46, "of_which_a_hole_counts_in_the_mean": 3, "shift_eV": "the zero", "O 1s binding energy from the valence edge of amorphous InGaZnO₄, eV": {"HSE06": 527.93, "r²SCAN": 528.75, "PBEsol": 529.07}, "standard_deviation_of_their_initial_state_shifts_in_PBEsol_eV": 0.33, "slope_of_the_layer's_initial_state_shifts_along_z_in_PBEsol_eV_per_nm": -0.07, "part of the line that is screening by the other layers, in the continuum model, eV": 0.04}, {"line": "Si 2p", "layer": "amorphous SiO₂", "inner_atoms": 18, "of_which_a_hole_counts_in_the_mean": 3, "shift_eV": "the zero", "Si 2p binding energy from the valence edge of amorphous InGaZnO₄, eV": {"HSE06": 100.71, "r²SCAN": 101.47, "PBEsol": 101.47}, "standard_deviation_of_their_initial_state_shifts_in_PBEsol_eV": 0.28, "slope_of_the_layer's_initial_state_shifts_along_z_in_PBEsol_eV_per_nm": -0.48, "part of the line that is screening by the other layers, in the continuum model, eV": -0.09}, {"line": "O 1s", "layer": "amorphous SiO₂", "inner_atoms": 34, "of_which_a_hole_counts_in_the_mean": 3, "shift_eV": {"HSE06": 1.82, "r²SCAN": 1.83, "PBEsol": 1.73}, "O 1s binding energy from the valence edge of amorphous InGaZnO₄, eV": {"HSE06": 529.75, "r²SCAN": 530.58, "PBEsol": 530.8}, "standard_deviation_of_their_initial_state_shifts_in_PBEsol_eV": 0.21, "slope_of_the_layer's_initial_state_shifts_along_z_in_PBEsol_eV_per_nm": -0.48, "part of the line that is screening by the other layers, in the continuum model, eV": -0.09}], "the_same_atoms_in_the_clean_stack": [{"atom": "Si162", "place": "3.2 Å into the amorphous SiO₂ from interface 2", "bonds_angstrom": {"O100": 1.587, "O114": 1.612, "O196": 1.626, "O216": 1.627}, "iao_charge": 1.8, "Si 2p shift, eV": {"HSE06": -1.11, "r²SCAN": -1.1, "PBEsol": -1.06}, "parts_of_PBEsol's_shift_eV": {"initial_state": -0.89, "final_state": -0.17}}, {"atom": "In31", "place": "0.1 Å into the amorphous InGaZnO₄ from interface 2", "bonds_angstrom": {"O100": 2.049, "O217": 2.118, "O124": 2.153, "O68": 2.158, "O101": 2.166}, "iao_charge": 1.27, "In 3d shift, eV": {"HSE06": 0.18, "r²SCAN": 0.17, "PBEsol": 0.16}, "parts_of_PBEsol's_shift_eV": {"initial_state": -0.11, "final_state": 0.27}}, {"atom": "O198", "place": "0.9 Å into the amorphous SiO₂ from interface 2", "bonds_angstrom": {"Si141": 1.608, "Si175": 1.647}, "bond_angles_degrees": [140], "iao_charge": -0.91, "O 1s shift, eV": {"HSE06": 1.36, "r²SCAN": 1.35, "PBEsol": 1.23}, "parts_of_PBEsol's_shift_eV": {"initial_state": -0.19, "final_state": 1.42}}], "with_the_defect": [{"net_spin_moment_mu_B": 0, "Fermi levels at which our DFT code's HSE06 has it lowest of the charges that stayed at the defect, in eV over the valence edge of amorphous InGaZnO₄ where that layer comes nearest, in a gap of 2.62 eV": [1.12, 1.62], "place": "1.6 Å into the amorphous SiO₂ from interface 2", "new_bonds_angstrom": {"In31–O227": 2.48, "In31–N246": 2.12, "Si162–N246": 1.74, "O198–N246": 1.5}, "atoms_with_a_hole": [{"atom": "N246", "which": "added", "place": "1.6 Å into the amorphous SiO₂ from interface 2", "bonds_angstrom": {"O198": 1.502, "Si162": 1.739, "In31": 2.125}, "bond_angles_degrees": [96, 109, 135], "iao_charge": -0.67, "N 1s binding energy from the valence edge of amorphous InGaZnO₄, eV": {"HSE06": 397.02, "r²SCAN": 397.66, "PBEsol": 397.92}}, {"atom": "Si162", "which": "bonded to the added N", "place": "3.3 Å into the amorphous SiO₂ from interface 2", "bonds_angstrom": {"O114": 1.602, "O216": 1.604, "O196": 1.626, "N246": 1.739}, "iao_charge": 1.76, "Si 2p shift, eV": {"HSE06": -0.01, "r²SCAN": -0.06, "PBEsol": -0.06}, "parts_of_PBEsol's_shift_eV": {"initial_state": 0.3, "final_state": -0.36}, "change_eV": {"HSE06": 1.09, "r²SCAN": 1.04, "PBEsol": 1.0}, "parts_of_PBEsol's_change_eV": {"initial_state": 1.19, "final_state": -0.19}}, {"atom": "In31", "which": "bonded to the added N", "place": "0.3 Å into the amorphous InGaZnO₄ from interface 2", "bonds_angstrom": {"O68": 2.072, "N246": 2.125, "O124": 2.148, "O217": 2.176, "O101": 2.197, "O227": 2.478}, "iao_charge": 1.21, "In 3d shift, eV": {"HSE06": 0.47, "r²SCAN": 0.45, "PBEsol": 0.43}, "parts_of_PBEsol's_shift_eV": {"initial_state": 0.28, "final_state": 0.15}, "change_eV": {"HSE06": 0.29, "r²SCAN": 0.28, "PBEsol": 0.27}, "parts_of_PBEsol's_change_eV": {"initial_state": 0.38, "final_state": -0.11}}, {"atom": "O198", "which": "bonded to the added N", "place": "1.4 Å into the amorphous SiO₂ from interface 2", "bonds_angstrom": {"N246": 1.502, "Si141": 1.712, "Si175": 1.772}, "bond_angles_degrees": [103, 113, 139], "iao_charge": -0.54, "O 1s shift, eV": {"HSE06": 4.17, "r²SCAN": 4.09, "PBEsol": 4.02}, "parts_of_PBEsol's_shift_eV": {"initial_state": 2.94, "final_state": 1.08}, "change_eV": {"HSE06": 2.81, "r²SCAN": 2.74, "PBEsol": 2.79}, "parts_of_PBEsol's_change_eV": {"initial_state": 3.13, "final_state": -0.34}}], "near_atoms_angstrom": {"N246": [0.0, 0.0, 0.0], "O198": [0.1, 1.47, 0.28], "Si162": [0.52, -0.3, -1.63], "In31": [0.67, -0.62, 1.92], "Si141": [-1.19, 1.75, 1.38], "O196": [1.19, 1.14, -1.98], "O216": [1.64, -1.45, -1.53], "O217": [-1.09, 0.55, 2.43], "Si175": [1.05, 2.35, -0.92], "O114": [-0.55, -0.82, -2.71], "O240": [-2.4, 1.71, 0.37], "O124": [2.39, -1.58, 1.06], "Si159": [2.87, -1.54, -0.49], "O101": [-0.59, -2.4, 2.21], "O227": [1.81, 1.37, 2.84], "O93": [-0.07, 3.35, -1.49], "O201": [-1.35, -3.4, -0.29]}, "PBEsol's initial-state changes of the near atoms' lines, with no hole, eV": {"O198 1s": 3.13, "Si162 2p": 1.19, "In31 3d": 0.38, "Si141 2p": 0.96, "O196 1s": 1.21, "O216 1s": 0.92, "O217 1s": 0.46, "Si175 2p": 1.22, "O114 1s": 0.87, "O240 1s": 0.52, "O124 1s": 0.26, "Si159 2p": 0.47, "O101 1s": 0.35, "O227 1s": 0.82, "O93 1s": 0.84, "O201 1s": 0.43}}, {"net_spin_moment_mu_B": 1, "hirshfeld_spins_in_dft's_HSE06": {"N246": 0.8}, "Fermi levels at which our DFT code's HSE06 has it lowest of the charges that stayed at the defect, in eV over the valence edge of amorphous InGaZnO₄ where that layer comes nearest, in a gap of 2.62 eV": [1.62, 2.18], "place": "1.8 Å into the amorphous SiO₂ from interface 2", "new_bonds_angstrom": {"In31–N246": 2.1, "Si162–N246": 1.71}, "atoms_with_a_hole": [{"atom": "N246", "which": "added", "place": "1.8 Å into the amorphous SiO₂ from interface 2", "bonds_angstrom": {"Si162": 1.707, "In31": 2.104}, "bond_angles_degrees": [122], "iao_charge": -0.78}, {"atom": "Si162", "which": "bonded to the added N", "place": "3.3 Å into the amorphous SiO₂ from interface 2", "bonds_angstrom": {"O114": 1.612, "O196": 1.62, "O216": 1.623, "N246": 1.707}, "iao_charge": 1.73, "Si 2p shift, eV": {"HSE06": -1.2}, "change_eV": {"HSE06": -0.09}}, {"atom": "In31", "which": "bonded to the added N", "place": "0.1 Å into the amorphous InGaZnO₄ from interface 2", "bonds_angstrom": {"N246": 2.104, "O217": 2.144, "O68": 2.153, "O101": 2.18, "O124": 2.183}, "iao_charge": 1.19, "In 3d shift, eV": {"HSE06": -0.02, "r²SCAN": -0.03}, "change_eV": {"HSE06": -0.2, "r²SCAN": -0.2}}, {"atom": "O198", "which": "2.7 Å from the defect's centre", "place": "1.0 Å into the amorphous SiO₂ from interface 2", "bonds_angstrom": {"Si141": 1.611, "Si175": 1.645}, "bond_angles_degrees": [142], "iao_charge": -0.91, "O 1s shift, eV": {"HSE06": 1.34, "r²SCAN": 1.34, "PBEsol": 1.21}, "parts_of_PBEsol's_shift_eV": {"initial_state": -0.11, "final_state": 1.32}, "change_eV": {"HSE06": -0.02, "r²SCAN": -0.01, "PBEsol": -0.02}, "parts_of_PBEsol's_change_eV": {"initial_state": 0.08, "final_state": -0.1}}], "near_atoms_angstrom": {"N246": [0.0, 0.0, 0.0], "Si162": [0.88, 0.22, -1.45], "In31": [0.92, 0.01, 1.89], "O198": [0.73, 2.46, 0.87], "O196": [1.43, 1.74, -1.55], "O216": [2.21, -0.7, -1.46], "O114": [0.04, -0.2, -2.76], "O217": [-0.68, 1.24, 2.6], "O201": [-0.95, -2.83, -0.12], "O101": [-0.21, -1.78, 2.4], "Si141": [-0.66, 2.56, 1.67], "O124": [2.83, -0.78, 1.17], "O240": [-1.83, 2.64, 0.6], "Si161": [-1.08, -2.8, 1.5], "Si175": [1.47, 2.99, -0.51], "Si159": [3.37, -0.78, -0.37], "O232": [-1.51, -2.39, -2.61]}, "PBEsol's initial-state changes of the near atoms' lines, with no hole, eV": {"Si162 2p": 0.08, "In31 3d": -0.11, "O198 1s": 0.08, "O196 1s": 0.22, "O216 1s": 0.16, "O114 1s": 0.06, "O217 1s": -0.11, "O201 1s": 0.07, "O101 1s": -0.04, "Si141 2p": -0.01, "O124 1s": -0.13, "O240 1s": -0.03, "Si161 2p": -0.01, "Si175 2p": 0.1, "Si159 2p": 0.01, "O232 1s": 0.04}}, {"net_spin_moment_mu_B": 0, "place": "1.7 Å into the amorphous SiO₂ from interface 2", "new_bonds_angstrom": {"In21–O94": 2.19, "In31–N246": 2.13, "Si141–N246": 1.69, "Si162–N246": 1.67}, "broken_bonds_angstrom": {"In21–O231": 2.63, "O94–Si141": 3.18}, "atoms_with_a_hole": [{"atom": "N246", "which": "added", "place": "1.7 Å into the amorphous SiO₂ from interface 2", "bonds_angstrom": {"Si162": 1.671, "Si141": 1.691, "In31": 2.127}, "bond_angles_degrees": [89, 124, 127], "iao_charge": -1.16, "N 1s binding energy from the valence edge of amorphous InGaZnO₄, eV": {"HSE06": 393.68, "r²SCAN": 394.41, "PBEsol": 394.82}}, {"atom": "Si162", "which": "bonded to the added N", "place": "3.2 Å into the amorphous SiO₂ from interface 2", "bonds_angstrom": {"O216": 1.619, "O114": 1.622, "O196": 1.624, "N246": 1.671}, "iao_charge": 1.73, "Si 2p shift, eV": {"HSE06": -1.47, "r²SCAN": -1.47, "PBEsol": -1.41}, "parts_of_PBEsol's_shift_eV": {"initial_state": -1.12, "final_state": -0.29}, "change_eV": {"HSE06": -0.36, "r²SCAN": -0.37, "PBEsol": -0.34}, "parts_of_PBEsol's_change_eV": {"initial_state": -0.23, "final_state": -0.11}}, {"atom": "In31", "which": "bonded to the added N", "place": "0.1 Å into the amorphous InGaZnO₄ from interface 2", "bonds_angstrom": {"O68": 2.099, "O217": 2.104, "O124": 2.104, "O101": 2.124, "N246": 2.127}, "iao_charge": 1.21, "In 3d shift, eV": {"HSE06": -0.33, "r²SCAN": -0.34, "PBEsol": -0.28}, "parts_of_PBEsol's_shift_eV": {"initial_state": -0.47, "final_state": 0.19}, "change_eV": {"HSE06": -0.51, "r²SCAN": -0.5, "PBEsol": -0.44}, "parts_of_PBEsol's_change_eV": {"initial_state": -0.36, "final_state": -0.08}}, {"atom": "O198", "which": "2.7 Å from the defect's centre", "place": "1.1 Å into the amorphous SiO₂ from interface 2", "bonds_angstrom": {"Si141": 1.632, "Si175": 1.641}, "bond_angles_degrees": [126], "iao_charge": -0.94, "O 1s shift, eV": {"HSE06": 0.66, "r²SCAN": 0.66, "PBEsol": 0.55}, "parts_of_PBEsol's_shift_eV": {"initial_state": -0.87, "final_state": 1.42}, "change_eV": {"HSE06": -0.7, "r²SCAN": -0.69, "PBEsol": -0.68}, "parts_of_PBEsol's_change_eV": {"initial_state": -0.68, "final_state": 0.0}}], "near_atoms_angstrom": {"N246": [0.0, 0.0, 0.0], "Si162": [0.73, 0.09, -1.5], "Si141": [-0.71, 1.32, 0.79], "In31": [0.93, -0.56, 1.83], "O217": [-0.58, 0.81, 2.33], "O196": [1.26, 1.61, -1.71], "O216": [2.01, -0.9, -1.55], "O198": [0.19, 2.66, 0.55], "O240": [-2.2, 1.62, 0.33], "O114": [-0.17, -0.37, -2.77], "O124": [2.77, -1.2, 1.02], "O101": [-0.26, -2.27, 2.27], "Si175": [1.22, 2.91, -0.71], "O201": [-1.0, -3.18, -0.24], "Si159": [3.22, -1.1, -0.54], "Si161": [-1.19, -3.24, 1.38], "Si150": [-0.9, -1.49, -3.64]}, "PBEsol's initial-state changes of the near atoms' lines, with no hole, eV": {"Si162 2p": -0.23, "Si141 2p": -0.95, "In31 3d": -0.36, "O217 1s": -0.85, "O196 1s": -0.29, "O216 1s": -0.15, "O198 1s": -0.68, "O240 1s": -0.6, "O114 1s": -0.25, "O124 1s": -0.25, "O101 1s": -0.21, "Si175 2p": -0.34, "O201 1s": -0.26, "Si159 2p": -0.27, "Si161 2p": -0.19, "Si150 2p": -0.2}}], "agreement_of_the_functionals_on_the_changes": {"margin": 0.1, "all methods": {"on_each_atom's_sign": {"agree": 7, "disagree": 0, "too_close_to_tell": 1}, "on_each_pair's_order": {"agree": 27, "disagree": 0, "too_close_to_tell": 1}}, "r²SCAN against HSE06": {"on_each_atom's_sign": {"agree": 7, "disagree": 0, "too_close_to_tell": 1}, "on_each_pair's_order": {"agree": 28, "disagree": 0}, "mean_difference": -0.0137, "mean_absolute_difference_as_percent_of_the_mean_size": 2.8, "mean_absolute_difference_in_changes_between_atoms_as_percent_of_their_mean_size": 2.7}, "PBEsol against HSE06": {"on_each_atom's_sign": {"agree": 6, "disagree": 0, "too_close_to_tell": 1}, "on_each_pair's_order": {"agree": 20, "disagree": 0, "too_close_to_tell": 1}, "mean_difference": -0.00286, "mean_absolute_difference_as_percent_of_the_mean_size": 4.2, "mean_absolute_difference_in_changes_between_atoms_as_percent_of_their_mean_size": 4.2}}, "median minutes for one hole on 32 CPUs, with each functional starting from the last one's orbitals": {"PBEsol": 7.1, "r²SCAN": 7.5, "HSE06": 70.9}, "run_times": ["single points of the ground state in VASP, in PBEsol, then r²SCAN, then HSE06, 4 runs (245 atoms): 4,567 to 12,932 s each on 32 vCPUs (AMD EPYC).", "single points with a core hole in VASP, in PBEsol, then r²SCAN, then HSE06, 26 runs (245 atoms): 2,946 to 13,268 s each on 32 vCPUs (AMD EPYC, Intel Xeon).", "single points with a core hole and no empty bands in VASP, from PBEsol's ground state, in PBEsol, then r²SCAN (245 atoms): 1,091 s on 32 vCPUs (Intel Xeon).", "single points with a core hole and no empty bands in VASP, from PBEsol's ground state, in PBEsol (245 atoms): 464 s on 32 vCPUs (AMD EPYC).", "single points with a core hole in VASP, in PBEsol, then r²SCAN (245 atoms): 3,583 s on 32 vCPUs (AMD EPYC)."]}